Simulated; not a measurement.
{"formula": "SrMgNiH4", "space_group": "P2_13", "property": "point defect", "of": {"defect": "Ni vacancy"}, "method": {"name": "HSE06 supercell at one k-point, with the atoms held where r²SCAN left them after a search in PBEsol, and corrected for its size", "program": "VASP 6.6.1, with our DFT code for the band gap and the permittivities, and pydefect 0.10.1 for the correction"}, "notes": ["In such a compound of Ni, HSE06's gap may be too wide as well as too narrow, and the levels' depths err with it.", "The remaining notes are on the crystal's structure and ground state.", "The gap in r²SCAN is typically 20 to 30% too narrow, by our tests."], "caution": "Some of these results are doubtful; see the notes after them.", "structure": {"cell": {"a": 6.873}, "sites": [["Sr", "4a", 0.337, 0.337, 0.337], ["Mg", "4a", 0.652, 0.652, 0.652], ["Ni", "4a", 0.0612, 0.0612, 0.0612], ["H", "4a", 0.9279, 0.9279, 0.9279], ["H", "12b", 0.0398, 0.5816, 0.2337]], "relaxed_in": "r²SCAN", "starting_structure": "a measured one, of the deuterated compound, from the Crystallography Open Database"}, "values": {"host_band_gap_eV": 2.8, "stable_charges": null, "transition_levels": [{"charges": "+2/0", "above_valence_band_eV": null, "below_conduction_band_eV": null}, {"charges": "0/-2", "above_valence_band_eV": null, "below_conduction_band_eV": null}]}, "ground_state": {"method": "r²SCAN", "program": "our DFT code", "energy_above_hull_meV_per_atom": 0, "magnetic_order": "none"}, "notes_on_the_results": {"notes": ["Charges from +2 to −2 were calculated, in a supercell of 56 atoms whose images lie 9.7 Å apart. There, at one mean-value k-point, away from Γ, VASP relaxed 17 defect structures with PBEsol, and then, with r²SCAN, the best at each charge that the defect held. A relaxation stops, often at its first step in the second functional, once it is predicted to gain under 4 meV more in the first or 8 meV in the second, and that gain is counted. One that runs out of steps may have up to 50 meV left. The size correction (after Kumagai and Oba) uses a static permittivity of 17.4.", "VASP then ran HSE06 on four of the defect's structures and on the perfect cell, with the atoms held. Those are the states that were stable in r²SCAN or might become so, and the hybrid hasn't tested any other charge. The valence-band top is the perfect cell's highest level, moved by r²SCAN's step from its k-point to the true top, and the gap of 2.8 eV is HSE06's by our DFT code.", "The study in r²SCAN has these doubts. At a charge of +2, but for the move of the valence-band top to HSE06's, holes are bound hardly more deeply than in the perfect crystal, if at all, and may lie on the host. So that charge isn't counted. Whether a charge more positive than 0 is stable isn't known, since that turns on an energy that this method can't give. The hybrid ran only on its structures, so a level beside a charge of +2 isn't settled here either.", "As the Fermi level rises through the gap, the defect's charge seems to go from +2 to 0, then −2. (+2/0) isn't settled, and came out 0.08 eV above the valence-band top and 2.72 eV below the conduction-band bottom. It takes more than one electron at once (negative U), and there the charge +1 lies 0.73 eV higher. (0/−2) isn't settled: at a charge of −1, its hole might trap itself in so polar a crystal, and no distortion that would trap it was calculated. Whatever that state's energy, the charges 0 and −2 cross 2.69 eV above the valence-band top and 0.11 eV below the conduction-band bottom. The charge of 0 may not be stable at all, since the state at a charge of −1 may lie lower.", "Counting from the valence-band top, the study from r²SCAN's energies, in the same gap, has (+2/0) at 0.01 eV; (0/−2) unsettled at 2.72 eV. Not all of that study's levels are settled.", "At a charge of 0, its 4 nearest H (at first 1.58 Å away) move by 0.2 to 0.4 Å outwards. At a charge of −2, one H atom nearby moves 1.9 Å, into the empty site, and then has 3 H at 2.10 to 2.45 Å, 1 Mg at 2.24 Å and 2 Sr at 2.53 Å, while one other H atom moves 1.3 Å away from the site. At a charge of +2, one H atom nearby moves 1.9 Å, into the empty site, and then has 1 H at 0.79 Å.", "That near the valence-band top, and at so high a charge, (+2/0) may not lie in the gap at all, given the error of the correction for the cell's size.", "At a charge of −2 it has in effect become H on Ni's site beside a vacancy of H. No barrier to that change was calculated, so a plain vacancy may persist, with other levels. Only the nearest neighbours are listed, so longer bonds may be left out."], "on_the_method": {"known_error": "This sort of defect wasn't checked systematically, but donors' levels deeper than 0.1 eV were 0.3 eV from measured ones on average, and anion vacancies' 0.5 eV."}}, "run_times": {"this_property": ["Our DFT code, r²SCAN single point (28 atoms, 32 k-points): 11 s on 4 vCPUs (Intel Xeon).", "Our DFT code, HSE06 single point with band energies (28 atoms, 32 k-points, bands at 1 k-point): 54 s on 16 vCPUs (Intel Xeon).", "Our DFT code, r²SCAN single point with band energies (28 atoms, 54 k-points, bands at 4 k-points): 11 s on 4 vCPUs (Intel Xeon).", "Our DFT code, r²SCAN DFPT Γ-point phonons, permittivity and Born charges with their ground state (28 atoms, 54 k-points, further k-points of its own for the field's response): 38 s on 16 vCPUs (AMD EPYC).", "pydefect, finite-size charge corrections, 18 runs: 1 to 3 s each on 4 vCPUs, summing to 39 s.", "Its runs, timed or not, include those on the perfect crystal, and the semilocal search for the defect's structures."]}}